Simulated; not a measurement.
{"formula": "BiFe2Cl8", "space_group": "C2/m", "property": "band gap", "method": {"name": "HSE06, without phonons or spin–orbit coupling, but for the values that name the coupling", "program": "dft", "known_error": "In our tests on 44 magnetic insulators of 3d metals, HSE06 missed the measured gap, mostly an edge of absorption, by 0.7 eV on average, and was usually too wide."}, "notes": ["Whether the gap is direct is judged in the zone of the magnetic cell, which is twice as large as the crystal's primitive cell and folds its bands.", "HSE06 can hold up moments and open a false gap in a compound that is really a metal, as many with one d electron or a mixed valence are.", "That is with the moments along c, and is only an estimate, since a magnet's band edges may be other states in the two methods.", "The remaining notes are on the crystal's structure and ground state.", "r²SCAN+U+rVV10 can choose the wrong magnetic order, or give one to a crystal that really has none."], "values": {"band_gap_eV": 0.19, "gap_type": "indirect, but nearly direct", "least_direct_gap_eV": 0.22, "band_gap_with_spin_orbit_eV": 0.21, "sizes_of_the_largest_moments_within_atomic_spheres_μB": {"Fe": 3.69, "Cl": 0.13}}, "structure": {"cell": {"a": 13.069, "b": 7.358, "c": 6.304, "beta": 96.91}, "sites": [["Bi", "2a", 0, 0, 0], ["Fe", "4i", 0.1917, 0, 0.629], ["Cl", "4i", 0.1812, 0, 0.2637], ["Cl", "4i", 0.3533, 0, 0.7586], ["Cl", "8j", 0.0929, 0.2309, 0.7468]], "relaxed_in": "r²SCAN+U+rVV10 (U = 2.5 eV on Fe)", "starting_structure": "a calculated one from the Alexandria database"}, "ground_state": {"method": "r²SCAN+U+rVV10", "program": "dft", "energy_above_hull_meV_per_atom": 119, "band_gap_eV": 0.14, "band_gap_with_spin_orbit_eV": 0.16, "magnetic_order": "antiferromagnetic"}, "notes_on_the_results": {"notes": ["The gap with spin–orbit coupling is HSE06's, plus the 0.02 eV that the coupling adds to the gap in r²SCAN+U+rVV10 on this structure.", "The coupling changes the ground state's gap by at most a third, and on average narrows its direct gaps by under a third of the least one, so the bands are taken not to be inverted by it."]}, "run_times": {"this_property": ["HSE06 single point with band energies, 3 runs (22 atoms, 18 k-points, spin-polarised): from 28 s (bands at 5 k-points) to 57 s (bands at 6 k-points) on 32 vCPUs, summing to 2.0 min.", "PBEsol+U single point, 2 runs (22 atoms, 9 k-points, spin-polarised): 16 s each on 4 vCPUs (Intel Xeon).", "PBEsol+U search for the lowest filling of the orbitals (22 atoms, 9 k-points, spin-polarised, light settings): 2.0 min on 4 vCPUs (Intel Xeon).", "Together these used 75 vCPU-minutes."]}}